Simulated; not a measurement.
{"formula": "LaAuSi", "space_group": "I-4m2", "property": "band gap", "method": {"name": "HSE06, without phonons or spin–orbit coupling", "program": "dft", "known_error": "In our tests HSE06 closed several narrow gaps, of up to 0.3 eV, and an optical one of 0.75 eV. A zero can also be false where the real crystal has a lower symmetry."}, "caution": "The crystal's structure or ground state is in some doubt; see the notes after the results.", "values": {"band_gap_eV": 0.0, "band_gap_with_spin_orbit_eV": null}, "structure": {"cell": {"a": 4.305, "c": 15.187}, "sites": [["La", "2a", 0, 0, 0], ["La", "2c", 0, 0.5, 0.25], ["Au", "4e", 0, 0, 0.4101], ["Si", "4f", 0, 0.5, 0.6708]], "relaxed_in": "r²SCAN", "starting_structure": "a calculated one from the Alexandria database"}, "ground_state": {"method": "r²SCAN", "program": "dft", "energy_above_hull_meV_per_atom": 39, "band_gap_eV": 0.0, "band_gap_with_spin_orbit_eV": 0.0, "magnetic_order": "none"}, "notes_on_the_results": {"notes": ["HSE06 with spin–orbit coupling wasn't run, since so plain a metal would have no gap with it either.", "The remaining notes are on the crystal's structure and ground state.", "The crystal lies 39 meV per atom above another structure of this formula, one built by analogy with a form of YAuSi, in space group P6_3/mmc."]}, "run_times": {"this_property": ["HSE06 single point with band energies (6 atoms, 147 k-points, bands at 9 k-points): 28 s on 16 vCPUs (Intel Xeon)."]}}